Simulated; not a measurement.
{"formula": "Y4Ir2Cu", "space_group": "R-3m", "property": "plasma frequency and Fermi velocity", "method": {"name": "r²SCAN", "program": "The DFT code and BoltzTraP2 26.3.1", "known_error": "In our tests on 28 metals, its plasma frequencies missed the measured ones by 13% in the median and were mostly too high, most of all in the magnets Fe and FeSn, at 1.7 and 2.6 times the measured."}, "notes": ["BoltzTraP2 interpolated the bands from 144 irreducible k-points. The sums over the Fermi surface are at 300 K, without spin–orbit coupling. The plasma frequency is Drude's, unscreened. All electrons are taken to have one mean free path λ, which isn't calculated. Correlations that make electrons heavier are left out."], "structure": {"cell": {"a": 4.832, "c": 23.518}, "sites": [["Y", "6c", 0, 0, 0.1267], ["Y", "6c", 0, 0, 0.377], ["Ir", "6c", 0, 0, 0.2511], ["Cu", "3a", 0, 0, 0]], "relaxed_in": "r²SCAN", "starting_structure": "a calculated one from the Alexandria database"}, "values": {"plasma_frequency_eV": 4.26, "rms_fermi_velocity_1e5_m_per_s": 4.89, "resistivity_times_mean_free_path_1e-16_ohm_m2": 13.9, "lowest_plasma_frequency_eV": 4.0, "highest_plasma_frequency_eV": 4.38, "resistivity_times_mean_free_path_along_best_axis_1e-16_ohm_m2": 13.3, "resistivity_times_mean_free_path_along_worst_axis_1e-16_ohm_m2": 15.2}, "ground_state": {"method": "r²SCAN", "program": "dft", "energy_above_hull_meV_per_atom": 17, "magnetic_order": "none"}, "notes_on_the_results": {"notes": ["The plasma frequency is 4.38 eV in the ab plane and 4.00 along c, with a root mean square of 4.26. On their own k-mesh, these sums have 0.66 states per eV and atom at the Fermi level.", "The resistivity times λ is 13.3 × 10⁻¹⁶ Ω m² in the ab plane and 15.2 along c, with a harmonic mean of 13.9."]}, "run_times": {"this_property": ["r²SCAN single point with band energies, 2 runs (7 atoms, 256 k-points): 10 s (bands at 58 k-points) and 14 s (bands at 144 k-points) on 4 vCPUs (AMD EPYC).", "r²SCAN single point with band energies (7 atoms, 256 k-points, bands at 320 k-points): 12 s on 16 vCPUs (AMD EPYC).", "BoltzTraP2, band interpolation and Boltzmann transport, 2 runs (7 atoms, 4 bands): 3 s (58 irreducible k-points) and 4 s (144 irreducible k-points) on 4 vCPUs (AMD EPYC).", "Together these used 5.3 vCPU-minutes."]}}